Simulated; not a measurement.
{"formula": "Ba2CoF6", "space_group": "I4/mmm", "property": "barrier to an ion's migration", "of": {"ion": "F", "charge": -1, "mechanism": "vacancy", "path": "the easiest"}, "method": {"name": "a search for hops in the learned potential PET-OMat, which gave no path to be calculated in r²SCAN+U (U = 2.3 eV on Co)", "program": "UPET 0.3.1 and ASE 3.30", "known_error": "For halide vacancies in seven simple salts in our tests, plain r²SCAN missed measured barriers by about 0.15 eV on average, and made the fluorides' too low; none of those tests was on a magnet."}, "notes": ["Within one search, any second potential only recalculates the energies, with no atom moved, and its figures aren't given here.", "The remaining notes are on the crystal's structure and ground state.", "In our tests on five chlorides and bromides, the gap in r²SCAN with a U was up to 1.5 eV too narrow. We have tested no fluoride, whose gap may be several eV too narrow.", "r²SCAN+U can choose the wrong magnetic order, or give one to a crystal that really has none."], "caution": "Some of these results are doubtful; see the notes after them.", "structure": {"cell": {"a": 4.117, "c": 16.07}, "sites": [["Ba", "4e", 0, 0, 0.3491], ["Co", "2a", 0, 0, 0], ["F", "4c", 0, 0.5, 0], ["F", "4d", 0, 0.5, 0.25], ["F", "4e", 0, 0, 0.1221]], "relaxed_in": "r²SCAN+U (U = 2.3 eV on Co)", "starting_structure": "a calculated one from the Materials Project"}, "values": {"barrier_eV": null}, "ground_state": {"method": "r²SCAN+U", "program": "dft", "energy_above_hull_meV_per_atom": 7, "magnetic_order": "antiferromagnetic"}, "notes_on_the_results": {"notes": ["No barrier is given, since the perfect crystal is unstable in the learned potential PET-OMat: relaxed from small random shifts, its atoms end up to 0.5 Å from their sites, and its energy falls by 8 meV per atom, which is too far for the search to follow hops between those sites. That rests on structures that the potential relaxed and DFT didn't.", "The remaining notes are on the crystal's structure and ground state.", "Another structure of this formula, one built by analogy with a form of Ba₂CuF₆, in space group Cmce, lies 5 meV per atom below the crystal."]}, "run_times": {"this_property": ["The learned potential PET-OMat, relaxations and nudged elastic bands for a vacancy's hops, unfinished (71 atoms): 20 s on 16 vCPUs (AMD EPYC)."]}}